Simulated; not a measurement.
{"formula": "Rb3BaMg2H9", "space_group": "P-3m1", "property": "spin–orbit splittings at the band edges", "method": {"name": "r²SCAN with spin–orbit coupling", "program": "dft", "known_error": "In our tests on 11 semiconductors with no atom heavier than tellurium, r²SCAN's split-off energies were typically 5% under the measured ones (in Carrier and Wei, arXiv:cond-mat/0403409), while its gaps are usually too narrow, and its spin splittings have had only one test against measurement (Sakano et al., arXiv:1205.3005)."}, "notes": ["The bands, and so the gap, were made self-consistent with spin–orbit coupling, with no atom moved.", "The crystal has an inversion, which with time reversal keeps every level twofold, so no band's spins are split.", "The remaining notes are on the crystal's structure and ground state.", "The gap in r²SCAN is typically 20 to 30% too narrow, by our tests."], "structure": {"cell": {"a": 6.107, "c": 8.023}, "sites": [["Rb", "1a", 0, 0, 0], ["Rb", "2d", "1/3", "2/3", 0.2841], ["Ba", "1b", 0, 0, 0.5], ["Mg", "2d", "1/3", "2/3", 0.8452], ["H", "3e", 0.5, 0, 0], ["H", "6i", 0.1812, 0.8188, 0.7096]], "relaxed_in": "r²SCAN", "starting_structure": "a calculated one from the Alexandria database"}, "values": {"r²SCAN_gap_without_the_coupling_eV": 2.84, "r²SCAN_gap_with_the_coupling_eV": 2.83, "valence_top_at": "M", "conduction_bottom_at": "M", "valence_spin_splitting_meV": 0, "valence_spin_splitting_coefficient_α_eV_Å": 0, "conduction_spin_splitting_meV": 0, "conduction_spin_splitting_coefficient_α_eV_Å": 0}, "ground_state": {"method": "r²SCAN", "program": "dft", "energy_above_hull_meV_per_atom": 73, "magnetic_order": "none"}, "notes_on_the_results": {"notes": ["Without the coupling, neither edge is a threefold level that lies clear of the other bands, so no split-off energy is given."]}, "run_times": {"this_property": ["r²SCAN+SOC single point with band energies (15 atoms, 36 k-points, with a search for the band edges over many further k-points): 9 s on 16 vCPUs (Intel Xeon)."]}}